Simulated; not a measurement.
{"step": "O–H → H on another O, sought towards the channel's middle, in a cell of charge +1", "site": "one of the stack's own O atoms", "place": "2.0 Å into the amorphous InGaZnO₄ from interface 2, amorphous InGaZnO₄ over amorphous HfO₂", "stack": "amorphous HfO₂ on amorphous InGaZnO₄", "series": ["a proton's hop in amorphous InGaZnO₄, towards the channel's middle, in a stack of amorphous HfO₂ on amorphous InGaZnO₄, by its depth at interface 2, amorphous InGaZnO₄ over amorphous HfO₂"], "model": "The clean cell has 260 atoms and is 11.0 × 11.0 Å in the plane. It repeats 14 Å of amorphous InGaZnO₄ and 12 Å of amorphous HfO₂, with no vacuum. The periodic stack has 14 Å of amorphous InGaZnO₄ and 12 Å of amorphous HfO₂, with two abrupt interfaces and no hydrogen. Both glasses were melted and quenched together, with walls to keep their cations from mixing, on the learned potential NEP89, and then annealed on the learned potential PET-MAD, while a restraint kept the layers from polarising along the normal. This one was chosen from 8 that r²SCAN relaxed, by their energies, gaps, built-in fields and odd coordinations. r²SCAN aged it by keeping whichever of 280 local disturbances lowered it, and relaxed its atoms and its period at a fixed area. It is one model of many possible local structures.", "method": "Plane-wave PAW DFT in our DFT code, with waves that fade out about a cutoff of 510 eV and end at 561, the one k-point (¼, ¼, ¼) and 0.01 eV of Gaussian smearing. A model of springs sketched routes for this step, with its possible partners and the sides from which they meet. PET-MAD and another learned potential followed those, and proposed 5 routes. The meta-GGA r²SCAN took a single point at each one's top, and relaxed the ends of each, with all atoms free in a fixed lattice. It ran a climbing-image nudged elastic band of five inner images on 1 of them. The screened hybrid HSE06 then relaxed that route's ends and band again. The values in the double range-separated hybrid HISS are single points on HSE06's structures. A charge's periodic images are removed by this study's own solution of Komsa and Pasquarello's model for layered dielectrics. A band edge is the bulk's in the same functional, lined up by the potential in its layer. Every functional's start, top and end were solved with a search for lower electronic states. This is one step at one site of one model, and another mechanism can be lower. The energies have no vibrations, tunnelling or temperature.", "known_errors": "Against 10 measured activation energies of H₂'s reaction with dangling bonds and of the H's loss, with zero-point terms, HSE06 was 0.35 eV off on average (16% of their size). That missed our marks, but beat predicting no change between like cases. The others' mean misses were: HISS 0.36 eV (17%), r²SCAN 0.39 eV (18%). At the Si and Ge of a channel, its barriers counted from H₂ in the gas were on average 0.33 eV too low (21%), and its energies to free an H atom 0.48 eV too high (18%). Some of the measured barriers count from H₂ dissolved in the oxide, which could move that first error by 0.1 eV (6%) either way. Those are all in Si, SiGe, SiC or SiO₂, and no other material's, passivant's or step's energy was checked. In 162 cases drawn at random, a wider search from another seed found a top over 0.1 eV lower in r²SCAN for 11, by up to 1.05 eV (65% of its barrier). In 124 cases, VASP's r²SCAN barrier on the same structures differed by 0.01 eV on average (0.9%).", "notes": ["In HSE06 and r²SCAN an atom over 5 Å away moves by over 0.4 Å between the ends, so the energies may include a change in the stack itself.", "In HSE06 the path passes a well of at least 0.26 eV, so it is more than one step, and only one of its tops was climbed.", "In r²SCAN the path passes a well of at least 0.35 eV, so it is more than one step, and only one of its tops was climbed."], "conventions": "The reaction energy is the end's less the start's. Each is this route's own local minimum, with the reactants or the products side by side, and their lowest form can lie well under it. Atoms keep their numbers in the clean stack, but for added ones and the site's own H, which follow those, and z runs across the layers. Each near atom is given in one periodic image, so a bond may cross the cell's edge. An IAO charge is an atom's charge in our DFT code's intrinsic atomic orbitals. This thin cell's gap is wider than the bulk's, so it can hold a carrier on atoms that it would leave in a thick layer.", "bonds_in_HSE06": {"broken": ["Ga3–O249", "Ga14–O236", "In22–O228", "In40–O68", "Zn43–O245", "Zn48–O132", "O133–H261"], "formed": ["Ga3–O68", "In22–O245", "In40–O122", "Zn43–O133", "Zn48–O101", "O228–H261"]}, "barrier_eV": {"HSE06": 0.97, "HISS": 1.09, "r²SCAN": 0.92}, "reverse_barrier_eV": {"HSE06": 1.47, "HISS": 1.69, "r²SCAN": 1.36}, "reaction_energy_eV": {"HSE06": -0.49, "HISS": -0.6, "r²SCAN": -0.44}, "agreement_of_the_functionals": {"spread_of_the_barrier": "0.17 eV, or 18% of HSE06's barrier", "all_give_the_reaction_energy_one_sign": true}, "paths": {"HSE06": {"distance_along_it_angstrom": [0.0, 1.63, 3.21, 4.23, 5.83, 7.34, 9.06], "uncorrected_energy_eV": [0.0, 0.97, -0.1, 0.16, 0.1, -0.29, -0.53], "lengths_angstrom": {"Ga3–O68": [3.48, 3.51, 3.49, 3.49, 3.46, 3.15, 2.07], "Ga3–O249": [2.16, 2.17, 2.18, 2.18, 2.18, 2.22, 3.13], "Ga14–O236": [2.21, 2.2, 2.18, 2.2, 2.2, 2.29, 2.97], "In22–O228": [2.23, 2.34, 2.31, 2.31, 2.38, 2.99, 3.1], "In22–O245": [3.22, 3.4, 3.37, 3.37, 3.1, 2.58, 2.21], "In40–O68": [2.21, 2.22, 2.24, 2.26, 2.33, 2.88, 3.5], "In40–O122": [2.6, 2.48, 2.49, 2.52, 2.41, 2.3, 2.23], "Zn43–O133": [3.0, 3.03, 3.55, 3.37, 2.62, 2.13, 2.09], "Zn43–O245": [2.16, 2.04, 1.99, 2.02, 2.72, 3.31, 3.28], "Zn48–O101": [3.04, 3.02, 3.0, 2.9, 2.76, 2.48, 2.05], "Zn48–O132": [2.1, 2.1, 2.11, 2.12, 2.14, 2.21, 2.65], "O133–H261": [1.04, 1.24, 2.6, 2.55, 3.04, 3.14, 3.2], "O228–H261": [2.63, 1.28, 0.97, 0.96, 0.96, 0.99, 1.0]}}, "r²SCAN": {"distance_along_it_angstrom": [0.0, 1.65, 3.26, 4.69, 6.21, 7.58, 8.99], "uncorrected_energy_eV": [0.0, 0.92, -0.12, 0.23, -0.01, -0.29, -0.47], "lengths_angstrom": {"Ga3–O68": [3.47, 3.51, 3.48, 3.48, 3.45, 3.08, 2.1], "Ga3–O249": [2.16, 2.17, 2.18, 2.18, 2.18, 2.28, 3.12], "Ga14–O236": [2.2, 2.19, 2.17, 2.2, 2.18, 2.34, 2.95], "In22–O228": [2.24, 2.35, 2.38, 2.32, 2.39, 3.01, 3.08], "In22–O245": [3.17, 3.37, 3.32, 3.3, 2.97, 2.45, 2.24], "In40–O68": [2.23, 2.23, 2.26, 2.28, 2.35, 2.97, 3.49], "In40–O122": [2.57, 2.47, 2.45, 2.49, 2.37, 2.29, 2.24], "Zn43–O133": [2.97, 3.03, 3.5, 3.25, 2.3, 2.12, 2.11], "Zn43–O245": [2.18, 2.05, 2.01, 2.08, 3.02, 3.28, 3.27], "Zn48–O101": [3.01, 2.99, 2.96, 2.81, 2.69, 2.29, 2.04], "Zn48–O132": [2.12, 2.12, 2.14, 2.15, 2.17, 2.36, 2.7], "O133–H261": [1.06, 1.25, 2.63, 2.58, 3.06, 3.16, 3.19], "O228–H261": [2.63, 1.28, 0.98, 0.97, 0.97, 1.0, 1.0]}}}, "hydrogen's_vibrations_in_r²SCAN": {"moving_atoms_with_all_others_held": ["H261"], "harmonic_modes_per_cm": {"start": [1190, 1410, 1884], "top": ["1271i", 1154, 1630], "end": [1077, 1172, 2783]}, "zero_point_energy_to_add_eV": {"barrier": {"H": -0.105, "D": -0.075}, "reverse_barrier": {"H": -0.139, "D": -0.099}, "reaction_energy": {"H": 0.034, "D": 0.024}}}, "rates": {"about": "Estimates as (kT/h) exp(−barrier/kT), with any zero-point term above, and with no entropy or tunnelling. They are for atoms that already lie as at that end, so the supply of a reactant isn't in them. A barrier under 0.15 eV has none, nor has a path with no top between its ends, or an end that is held or that lies over a dip. The isotope ratio is from the harmonic partition functions of the modes above. An error of 0.1 eV is a factor of 18 at 125 °C, and of 6 at 400 °C.", "forward at 125 °C": {"log10_per_second": {"HSE06": 2.0, "HISS": 0.5, "r²SCAN": 2.6}, "spread_in_decades": 2.1, "rate_over_that_with_D_for_every_moving_H": 2.5}, "forward at 400 °C": {"log10_per_second": {"HSE06": 6.7, "HISS": 5.8, "r²SCAN": 7.0}, "spread_in_decades": 1.2, "rate_over_that_with_D_for_every_moving_H": 1.8}, "reverse at 125 °C": {"log10_per_second": {"HSE06": -3.9, "HISS": -6.7, "r²SCAN": -2.5}, "spread_in_decades": 4.2, "rate_over_that_with_D_for_every_moving_H": 3.4}, "reverse at 400 °C": {"log10_per_second": {"HSE06": 3.2, "HISS": 1.5, "r²SCAN": 4.0}, "spread_in_decades": 2.5, "rate_over_that_with_D_for_every_moving_H": 2.2}}, "electrons_in_HSE06": {"gap of amorphous InGaZnO₄, eV": 2.62, "start": {"iao_charges": {"H261": 0.35, "O133": -0.72, "O228": -1.11}}, "top": {"iao_charges": {"H261": 0.34, "O133": -0.77, "O228": -1.03}}, "end": {"iao_charges": {"H261": 0.35, "O133": -0.87, "O228": -1.0}}}, "ends_in_HSE06": {"start": [{"atom": "H261", "bonds_angstrom": {"O133": 1.039}}, {"atom": "O133", "bonds_angstrom": {"H261": 1.039, "Ga10": 1.962, "Ga7": 1.991, "In38": 2.198}, "bond_angles_degrees": [94.5, 97.5, 100.6, 102.2, 118.0, 137.9]}, {"atom": "O228", "bonds_angstrom": {"Zn49": 1.92, "Zn43": 1.985, "In22": 2.228, "In38": 2.367}, "bond_angles_degrees": [80.9, 106.2, 107.4, 111.5, 112.6, 133.3]}], "end": [{"atom": "H261", "bonds_angstrom": {"O228": 0.998}}, {"atom": "O133", "bonds_angstrom": {"Ga7": 1.899, "Ga10": 1.9, "Zn43": 2.091, "In38": 2.194}, "bond_angles_degrees": [91.9, 93.3, 97.7, 107.6, 133.8, 138.9]}, {"atom": "O228", "bonds_angstrom": {"H261": 0.998, "Zn49": 1.966, "Zn43": 2.011, "In38": 2.27}, "bond_angles_degrees": [90.2, 91.9, 102.5, 118.3, 120.0, 127.3]}]}, "near_atoms_in_HSE06_angstrom": {"start": {"H261": [-1.01, 0.12, 0.3], "O133": [-1.12, 0.52, -0.66], "O228": [1.57, -0.01, 0.8], "In38": [0.71, 1.74, -0.55], "Zn43": [0.4, -1.61, 0.81], "O69": [-0.98, -0.55, 1.63], "Ga7": [-2.1, -0.56, -2.01], "O98": [1.38, 0.89, -2.33], "In22": [0.68, 0.22, 2.83], "O81": [0.72, -2.83, -0.55], "Ga10": [-2.41, 1.96, -0.35], "Zn49": [3.28, -0.6, 0.17], "O123": [0.77, 2.13, 2.1], "O181": [-2.27, -2.03, -0.78], "O203": [-1.03, 2.94, 0.34], "In36": [-2.93, -1.05, 1.01], "O74": [-0.73, -1.14, -3.09], "O134": [2.43, 2.87, -0.02], "O222": [-3.51, 1.06, 0.87], "O107": [-3.47, 0.79, -1.82], "O245": [0.77, -2.98, 2.44], "In40": [2.89, 2.42, 1.96], "O68": [2.69, 0.88, 3.54], "O215": [3.84, -1.51, 2.26], "O101": [0.31, -0.29, 4.77], "O122": [1.81, 3.7, 3.94], "O236": [2.94, -4.67, 3.47], "Ga3": [1.24, -0.25, 6.48], "Zn48": [-0.94, -2.54, 6.38], "O249": [-0.57, 0.6, 7.31], "Ga14": [4.79, -3.8, 4.31], "O132": [-0.82, -4.33, 7.48]}, "top, those over 0.1 Å from the start": {"H261": [0.0, 0.0, 0.0], "O133": [-1.0, 0.42, -0.58], "O228": [1.11, -0.13, 0.61], "In38": [0.62, 1.94, -0.65], "Zn43": [0.06, -1.89, 1.07], "O69": [-1.11, -0.86, 2.14], "Ga7": [-1.99, -0.57, -1.95], "In22": [0.55, 0.23, 2.85], "O81": [0.68, -2.84, -0.45], "Zn49": [2.99, -0.62, 0.09], "In36": [-2.87, -0.96, 1.02], "O107": [-3.4, 0.79, -1.75], "O245": [0.76, -3.15, 2.52], "O215": [3.69, -1.43, 2.18]}, "end, those over 0.1 Å from the start": {"H261": [1.25, 0.71, 1.24], "O133": [-1.18, 0.62, -0.85], "O228": [1.48, 0.23, 0.39], "In38": [0.59, 1.92, -0.83], "Zn43": [-0.14, -0.93, 0.09], "O69": [-1.08, -0.67, 1.76], "Ga7": [-2.15, -0.44, -2.09], "O98": [1.41, 1.0, -2.44], "In22": [0.38, -0.57, 3.18], "O81": [0.66, -2.57, -0.48], "Ga10": [-2.33, 2.0, -0.23], "O123": [0.88, 1.5, 2.46], "O203": [-0.92, 2.98, 0.41], "In36": [-2.96, -0.95, 1.02], "O134": [2.26, 3.03, 0.04], "O107": [-3.63, 0.83, -1.93], "O245": [0.75, -2.7, 2.7], "In40": [2.72, 2.63, 2.01], "O68": [2.39, -0.01, 4.29], "O215": [3.77, -1.47, 2.18], "O101": [-0.08, -0.54, 5.15], "O122": [1.73, 3.47, 3.82], "O236": [2.49, -4.77, 3.14], "Ga3": [1.64, -0.46, 6.17], "Zn48": [-0.78, -2.17, 6.18], "O249": [-0.89, 0.81, 7.5], "Ga14": [5.04, -3.89, 4.39], "O132": [-0.84, -4.46, 7.53]}}, "other_routes_in_r²SCAN": ["Its start relaxed to the end's bonds, or most of the way.", "Its start relaxed to the end's bonds, or most of the way."], "run_times": ["r²SCAN relaxation in our DFT code (260 atoms): 120 s on 16 vCPUs (AMD EPYC).", "r²SCAN single point with a search for lower states in our DFT code, 4 runs (260 to 261 atoms): 162 to 273 s each on 32 vCPUs (AMD EPYC).", "sketches of the reaction's routes from a model of springs: 6 s on 2 vCPUs (AMD EPYC).", "searches for saddles and their ends with a learned potential, and not DFT (261 atoms): 41 s on one shared H100.", "r²SCAN single point in our DFT code, 5 runs (261 atoms): 52 to 84 s each on 16 vCPUs (AMD EPYC).", "r²SCAN relaxation of a reaction's end in our DFT code, 10 runs (261 atoms): 122 to 349 s each on 16 vCPUs (AMD EPYC).", "search of the reaction's routes with the learned potential PET-MAD (261 atoms): 860 s on 16 vCPUs (AMD EPYC).", "r²SCAN elastic band in our DFT code (261 atoms): 839 s on 32 vCPUs (AMD EPYC).", "HSE06 relaxation in our DFT code (260 atoms): 395 s on 32 vCPUs (AMD EPYC).", "HSE06 single point with a search for lower states in our DFT code (260 atoms): 70 s on one H100.", "HSE06 relaxation of a reaction's end in our DFT code, 2 runs (261 atoms): 24 to 26 s each on one H200.", "HSE06 elastic band in our DFT code (261 atoms): 174 s on one H200.", "HSE06 single point with a search for lower states in our DFT code, 3 runs (261 atoms): 58 to 64 s each on one H200.", "HISS single point with a search for lower states in our DFT code (261 atoms): 86 s on one H100.", "HISS single point with a search for lower states in our DFT code, 3 runs (260 to 261 atoms): 90 to 98 s each on one H200.", "r²SCAN displacements of hydrogen in our DFT code, 3 runs (261 atoms): 344 to 417 s each on 16 vCPUs (AMD EPYC, Intel Xeon)."]}